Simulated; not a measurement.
{"formula": "Y5MgZn4", "space_group": "P4/mmm", "property": "Bader charges", "method": {"name": "r²SCAN, with Bader's analysis of the density", "program": "our DFT code", "known_error": "In our tests on over 100 crystals, our DFT code's and VASP's mean charges of an element differed by 0.01 e in the median, and by about 0.3 e at most, in perchlorates, where our DFT code's match a calculation with all the electrons."}, "notes": ["Sites are numbered by element in the order of the structure's list, and are given only where an element's atoms differ by 0.05 e or more.", "A Bader charge is not an oxidation state: in a salt it's usually smaller, and in an alloy it also counts how the atoms share the space.", "Our own script averages the atoms' charges, and gives any maximum of the density on a bond between two like atoms of a non-metal or metalloid to those atoms.", "Electrons between the atoms, as in an electride, count as an atom's unless the density has a maximum there."], "structure": {"cell": {"a": 3.579, "c": 18.472}, "sites": [["Y", "1a", 0, 0, 0], ["Y", "2g", 0, 0, 0.1917], ["Y", "2g", 0, 0, 0.3818], ["Mg", "1d", 0.5, 0.5, 0.5], ["Zn", "2h", 0.5, 0.5, 0.0961], ["Zn", "2h", 0.5, 0.5, 0.2897]], "relaxed_in": "r²SCAN", "starting_structure": "a calculated one from the Alexandria database"}, "values": {"mean_charges_e": {"Y": 1.39, "Mg": -0.69, "Zn": -1.57}, "charges_of_unlike_sites_e": {"Y1": 1.49, "Y2": 1.47, "Y3": 1.26, "Zn1": -1.5, "Zn2": -1.64}, "mean_basin_volumes_Å3": {"Y": 18.7, "Mg": 29.2, "Zn": 28.4}}, "ground_state": {"method": "r²SCAN", "program": "our DFT code", "energy_above_hull_meV_per_atom": 0, "magnetic_order": "none"}, "run_times": {"this_property": ["Our DFT code, r²SCAN single point with Bader charges (10 atoms, 392 k-points): 33 s on 4 vCPUs (AMD EPYC)."]}}